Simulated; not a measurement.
{"formula": "YZrZn10", "space_group": "Pmmm", "property": "Bader charges", "method": {"name": "r²SCAN, with Bader's analysis of the density", "program": "our DFT code", "known_error": "In our tests on over 100 crystals, our DFT code's and VASP's mean charges of an element differed by 0.01 e in the median, and by about 0.3 e at most, in perchlorates, where our DFT code's match a calculation with all the electrons."}, "notes": ["Sites are numbered by element in the order of the structure's list, and are given only where an element's atoms differ by 0.05 e or more.", "A Bader charge is not an oxidation state: in a salt it's usually smaller, and in an alloy it also counts how the atoms share the space.", "Our own script averages the atoms' charges, and gives any maximum of the density on a bond between two like atoms of a non-metal or metalloid to those atoms.", "Electrons between the atoms, as in an electride, count as an atom's unless the density has a maximum there."], "structure": {"cell": {"a": 4.099, "b": 5.198, "c": 8.982}, "sites": [["Y", "1a", 0, 0, 0], ["Zr", "1g", 0, 0.5, 0.5], ["Zn", "1d", 0.5, 0, 0.5], ["Zn", "1f", 0.5, 0.5, 0], ["Zn", "2q", 0, 0, 0.3414], ["Zn", "2r", 0, 0.5, 0.175], ["Zn", "4v", 0.5, 0.2528, 0.2554]], "relaxed_in": "r²SCAN", "starting_structure": "a calculated one from the Alexandria database"}, "values": {"mean_charges_e": {"Y": 1.65, "Zr": 1.43, "Zn": -0.31}, "charges_of_unlike_sites_e": {"Zn1": -0.24, "Zn2": -0.39, "Zn3": -0.3, "Zn4": -0.31, "Zn5": -0.31}, "mean_basin_volumes_Å3": {"Y": 16.5, "Zr": 17.1, "Zn": 15.8}}, "ground_state": {"method": "r²SCAN", "program": "our DFT code", "energy_above_hull_meV_per_atom": 41, "magnetic_order": "none"}, "run_times": {"this_property": ["Our DFT code, r²SCAN single point with Bader charges (12 atoms, 448 k-points): 54 s on 4 vCPUs (AMD EPYC)."]}}